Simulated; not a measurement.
{"formula": "RuIrGa2", "space_group": "Fm-3m", "property": "Bader charges", "method": {"name": "r²SCAN, with Bader's analysis of the density", "program": "our DFT code", "known_error": "In our tests on over 100 crystals, our DFT code's and VASP's mean charges of an element differed by 0.01 e in the median, and by about 0.3 e at most, in perchlorates, where our DFT code's match a calculation with all the electrons."}, "notes": ["A Bader charge is not an oxidation state: in a salt it's usually smaller, and in an alloy it also counts how the atoms share the space.", "Our own script averages the atoms' charges, and gives any maximum of the density on a bond between two like atoms of a non-metal or metalloid to those atoms.", "Electrons between the atoms, as in an electride, count as an atom's unless the density has a maximum there.", "The values leave out spin–orbit coupling."], "values": {"mean_charges_e": {"Ru": -0.44, "Ir": -1.08, "Ga": 0.76}, "mean_basin_volumes_Å3": {"Ru": 15.7, "Ir": 18.5, "Ga": 10.1}}, "structure": {"cell": {"a": 6.013}, "sites": [["Ru", "4a", 0, 0, 0], ["Ir", "4b", 0.5, 0.5, 0.5], ["Ga", "8c", 0.25, 0.25, 0.25]], "relaxed_in": "r²SCAN", "starting_structure": "a calculated one from the Open Quantum Materials Database"}, "ground_state": {"method": "r²SCAN", "program": "our DFT code", "energy_above_hull_meV_per_atom": 0, "magnetic_order": "none"}, "run_times": {"this_property": ["Our DFT code, r²SCAN single point with Bader charges (4 atoms, 16×16×16 k-mesh): 9 s on 4 vCPUs (AMD EPYC)."]}}